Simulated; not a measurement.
{"material": "amorphous Bi₂O₃", "nominal_atomic_percent": {"Bi": 40.0, "O": 60.0}, "how_its_cells_were_made": "The learned potential PET-MAD-S 1.6 cooled 6 melts of about 100 atoms (starting temperature 3900 to 4200 K) at 86 to 91 K/ps, with its pressure corrected to DFT's, to 45% of their starting temperature, and then to 300 K in a few ps. VASP, in r²SCAN+rVV10 without spin, then relaxed each glass's atoms and volume at 0 K. Springs kept the hot anions from pairing. So fast a quench leaves more disorder than a real glass has, and the composition may really crystallise or unmix.", "cell": "Number 4 of 6. One cell's values scatter about the glass's.", "atoms_in_the_cell": {"Bi": 40, "O": 60}, "structure": {"method": "A learned potential's quench, last relaxed in r²SCAN+rVV10 by our DFT code.", "cubic_cell_side_angstrom": 12.212, "positions_angstrom": {"Bi": [[1.62, 3.72, 4.75], [3.99, 7.47, 4.64], [5.43, 9.47, 7.85], [8.12, 5.06, 11.93], [7.51, 2.76, 5.34], [6.61, 2.02, 0.43], [11.82, 4.32, 11.41], [6.72, 7.82, 10.44], [3.6, 2.69, 10.6], [9.77, 0.29, 0.29], [4.34, 12.08, 2.19], [2.16, 9.01, 8.56], [11.83, 0.84, 9.79], [2.1, 9.18, 1.93], [7.83, 2.52, 9.43], [11.52, 10.09, 6.8], [10.42, 7.07, 1.67], [1.61, 4.78, 8.47], [0.71, 1.3, 0.99], [11.4, 0.87, 4.76], [1.34, 5.62, 1.78], [8.45, 8.72, 5.04], [10.83, 7.57, 8.94], [3.21, 6.92, 10.97], [10.86, 3.15, 7.44], [6.28, 9.01, 1.81], [12.1, 9.91, 11.45], [8.16, 11.45, 7.26], [1.77, 0.99, 7.25], [4.88, 5.56, 7.79], [10.96, 10.32, 2.82], [9.87, 3.12, 2.69], [0.08, 7.11, 5.0], [6.6, 5.36, 2.88], [5.15, 1.2, 7.58], [2.39, 10.75, 5.18], [8.4, 5.82, 7.84], [6.31, 11.04, 10.99], [2.98, 11.47, 10.8], [7.65, 12.08, 3.2]], "O": [[7.71, 6.78, 1.95], [0.73, 5.27, 5.77], [11.87, 11.49, 0.77], [0.31, 9.77, 4.95], [6.14, 11.8, 8.46], [10.55, 5.62, 8.2], [3.67, 8.92, 6.06], [12.14, 6.25, 0.38], [7.23, 9.32, 12.0], [6.98, 9.9, 6.49], [11.39, 1.08, 6.89], [10.61, 11.43, 10.61], [2.62, 7.39, 1.02], [7.67, 0.36, 11.28], [1.58, 0.78, 11.09], [3.73, 0.15, 6.48], [7.04, 9.62, 9.41], [9.98, 2.23, 9.17], [2.18, 3.01, 6.57], [3.68, 1.05, 9.23], [10.08, 8.4, 7.14], [11.8, 8.82, 1.54], [8.27, 2.96, 11.51], [1.05, 10.61, 9.7], [1.58, 4.89, 10.63], [10.06, 8.45, 3.55], [7.76, 4.66, 9.46], [7.17, 0.67, 6.13], [5.82, 1.12, 3.08], [6.27, 11.23, 1.56], [11.91, 2.89, 4.57], [1.59, 10.82, 7.08], [0.33, 3.06, 8.88], [9.18, 10.94, 1.76], [9.86, 4.72, 0.83], [9.41, 10.58, 5.44], [1.97, 10.24, 0.11], [8.16, 4.43, 3.85], [1.98, 7.33, 4.01], [8.36, 1.71, 1.88], [9.26, 1.93, 4.57], [8.43, 3.5, 7.08], [11.54, 1.91, 11.66], [4.07, 5.79, 5.86], [5.69, 2.78, 10.65], [8.77, 7.21, 9.51], [4.16, 9.75, 2.31], [6.12, 7.39, 8.02], [7.21, 9.7, 3.6], [11.79, 6.13, 3.06], [11.11, 1.34, 2.22], [0.67, 3.65, 0.92], [1.54, 7.93, 10.34], [3.53, 3.88, 8.83], [4.59, 8.58, 10.53], [0.47, 8.29, 7.54], [3.33, 6.63, 8.66], [4.18, 0.42, 0.13], [1.39, 0.57, 5.11], [6.66, 4.22, 1.11]]}}, "density": {"method": "The volume that VASP's r²SCAN+rVV10 gave after the learned potential's quench.", "known_error": "It was 4% from the measured density (root mean square) in 45 oxide glasses and dense films.", "g_per_cm3": 8.5}, "thermal_conductivity": {"method": "Calculated by the harmonic theory of Allen and Feldman, in r²SCAN+rVV10 without spin, by our plane-wave PAW DFT code. That relaxed the cell's atoms again at its volume, to 0.003 eV/Å, and found its force constants by perturbation theory, at 500 eV and Γ. They were interpolated to 4×4×4 wavevectors, with the long-ranged forces of the Born charges. A mode's diffusivity sums its couplings to the others by the heat flux, and we gave that sum's delta function a Gaussian's standard deviation of 0.7 meV, which is four spacings of the lower half of the modes. The modes have Bose–Einstein statistics, and the structure is frozen at every temperature. Anharmonicity, the long free paths of sound waves, any electrons' heat and a film's interfaces are left out.", "known_error": "It usually reads low, and it failed its check on films. For about 55 bulk oxide glasses at room temperature, it gave a median 0.8 of the measured value, and 0.65 to 1.1 for eight in ten. About a quarter of those were measured as diffusivities, which we multiplied by our own heat capacities. For 19 oxide and nitride films the median was 0.8 too, but that range was 0.5 to 1.6, and it predicted the changes between one laboratory's films no better than assuming none. In–Zn and In–Ga–Zn oxides read 0.45 to 0.75, and no oxide of Hf or Zr could be checked. Other temperatures are nearly unchecked, and the cold values can be much lower still, as Si₃N₄'s was at 100 K.", "cautions": ["Some of these results are doubtful; see the notes after them."], "at_300_k_w_per_m_k": 0.488, "along_x_y_and_z_at_300_k_w_per_m_k": [0.505, 0.505, 0.454], "by_temperature_w_per_m_k": {"100 K": 0.275, "150 K": 0.36, "200 K": 0.42, "250 K": 0.46, "300 K": 0.488, "400 K": 0.521, "500 K": 0.538, "600 K": 0.548}, "notes_on_the_results": {"cautions": ["In this cell, some interpolated modes away from Γ are imaginary, and are left out."]}}, "dielectric_response": {"method": "Perturbation theory in r²SCAN+rVV10 by our DFT code, on a shifted 2×2×2 mesh, with the ions' part from the harmonic modes at Γ. One soft mode can dominate that part in a cell.", "known_error": "These weren't themselves checked against measurements. In 356 oxide cells both constants were a median 2% above those of a method in VASP, whose static constant erred by about 25% against measured oxides. That one was 1.6 to 1.8 times too high for five of nine films with much La or Zr, and only 0.4 to 0.6 of the four highest measured constants, those of Nb₂O₅, SrTa₂O₆, LaLuO₃ and a bismuth borate.", "electronic_dielectric_constant": 5.39, "static_dielectric_constant": 38.2, "mean_born_charges_e": {"Bi": 3.91, "O": -2.61}}, "run_times": ["r²SCAN+rVV10 relaxation, perturbation theory with a field and Allen–Feldman sums in our DFT code (100 atoms): 943 s on 16 vCPUs (AMD EPYC)."]}